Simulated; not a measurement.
{"formula": "Nb3SeI3Br3Cl", "space_group": "P3m1", "property": "effective masses", "method": {"name": "r²SCAN+rVV10 without spin–orbit coupling or phonons, as the bare bands' conductivity masses, averaged over each edge's carriers at 300 K", "program": "The DFT code and BoltzTraP2 26.3.1", "known_error": "We have no test on bands as narrow as its holes', whose masses depend strongly on the functional, and whose real carriers often hop as small polarons, while in our tests the electrons' masses of 12 semiconductors were 8% off HSE06's."}, "notes": ["A carrier's mass is the harmonic mean over directions.", "The distance to the next band is the least at one k-point, among the states within 0.1 eV of the edge.", "Spin–orbit coupling on its heavy atoms can change the masses markedly.", "Coordinates of k are in the reciprocal axes of the conventional cell."], "caution": "Some of these results are doubtful; see the notes after them.", "values": {"electron_mass_mₑ": 2.3, "electron_masses_by_direction_mₑ": {"in the ab plane": 4.7, "along c": 1.1}, "electron_density_of_states_mass_mₑ": 3.7, "effective_density_of_conduction_states_at_300_K_per_cm3": 1.8e+20, "conduction_bottom_at": "Γ", "distance_to_the_next_conduction_band_eV": 0.76, "hole_mass_mₑ": 7.8, "hole_masses_by_direction_mₑ": {"in the ab plane": 7.6, "along c": 8.1}, "hole_density_of_states_mass_mₑ": 17, "effective_density_of_valence_states_at_300_K_per_cm3": 1.8e+21, "valence_top_at": "near k = (0.14, 0.14, 0)", "distance_to_the_next_valence_band_eV": 0.0}, "structure": {"cell": {"a": 7.331, "c": 6.596}, "sites": [["Nb", "3d", 0.1332, 0.8668, 0], ["Se", "1a", 0, 0, 0.2821], ["I", "3d", 0.5024, 0.4976, 0.2451], ["Br", "3d", 0.8323, 0.1677, 0.7458], ["Cl", "1b", "1/3", "2/3", 0.8197]], "relaxed_in": "r²SCAN+rVV10", "starting_structure": "a calculated one from the Open Quantum Materials Database"}, "ground_state": {"method": "r²SCAN+rVV10", "program": "dft", "energy_above_hull_meV_per_atom": 35, "magnetic_order": "none"}, "notes_on_the_results": {"notes": ["HSE06 puts the valence top at Γ, so the holes' masses may differ from these.", "The remaining notes are on the crystal's structure and ground state.", "At its size, the gap in r²SCAN+rVV10 is typically 20 to 40% too narrow, by our tests, and can be under half the real one."]}, "run_times": {"this_property": ["r²SCAN+rVV10 single point with band energies, 5 runs (11 atoms, 5×5×5 k-mesh): from 11 s (bands at 27 k-points) to 43 s (bands at 320 k-points) on 16 vCPUs (Intel Xeon), summing to 2.5 min.", "r²SCAN+rVV10 single point with band energies (11 atoms, 5×5×5 k-mesh, bands at 1 k-point): 22 s on 4 vCPUs (Intel Xeon).", "BoltzTraP2, band interpolation and Boltzmann transport (11 atoms, 5 bands, 411 irreducible k-points): 3 s on 4 vCPUs (AMD EPYC).", "Together these used 42 vCPU-minutes."]}}